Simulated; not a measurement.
{"material": "amorphous In₁₃Ge₁₀Se₆₁Te₁₆", "nominal_atomic_percent": {"Ge": 10.0, "In": 13.0, "Se": 61.0, "Te": 16.0}, "how_its_cells_were_made": "A learned potential (a NEP) cooled 6 melts of about 100 atoms (starting temperature 1200 K) at 0.7 K/ps, under 0.3 GPa, and another, PET-MAD, annealed them. VASP, in r²SCAN+rVV10 without spin, then relaxed each glass's atoms and volume at 0 K. The melts were cooled under a load, which was chosen to bring six trial glasses near their measured densities. So fast a quench leaves more disorder than a real glass has, and the composition may really crystallise or unmix.", "cell": "Number 6 of 6. One cell's values scatter about the glass's.", "atoms_in_the_cell": {"Ge": 10, "In": 14, "Se": 62, "Te": 16}, "structure": {"method": "A learned potential's quench, last relaxed in r²SCAN+rVV10 by our DFT code.", "cubic_cell_side_angstrom": 14.669, "positions_angstrom": {"Ge": [[14.61, 3.09, 0.74], [6.79, 14.27, 10.89], [9.49, 8.41, 6.22], [7.29, 7.9, 12.16], [1.37, 2.18, 12.25], [4.39, 2.19, 0.06], [12.21, 11.04, 12.72], [9.42, 7.43, 0.21], [14.42, 6.22, 9.66], [14.16, 13.82, 12.29]], "In": [[10.21, 2.16, 5.35], [10.6, 13.34, 10.88], [13.84, 14.21, 5.62], [8.06, 1.79, 13.31], [10.59, 3.28, 0.73], [10.58, 5.6, 7.84], [4.48, 9.27, 13.66], [4.61, 7.18, 10.47], [4.75, 12.85, 1.25], [7.92, 14.36, 2.54], [2.74, 6.83, 6.54], [6.72, 3.28, 2.7], [9.37, 6.45, 3.28], [13.32, 3.15, 7.46]], "Se": [[13.98, 2.97, 13.11], [10.8, 10.73, 10.92], [7.29, 13.32, 8.74], [3.22, 11.62, 14.08], [12.74, 2.94, 2.13], [3.16, 2.26, 2.12], [14.52, 11.42, 12.25], [6.91, 10.11, 12.96], [7.15, 12.06, 1.64], [11.69, 4.39, 5.78], [13.23, 8.18, 10.36], [5.9, 12.28, 5.18], [5.19, 0.09, 14.14], [12.71, 4.52, 9.64], [13.22, 10.32, 6.82], [12.22, 9.22, 14.24], [10.47, 8.75, 4.11], [3.89, 5.2, 9.01], [9.32, 6.85, 12.6], [8.24, 10.3, 6.84], [1.28, 7.55, 12.94], [1.25, 5.01, 1.31], [1.48, 1.12, 5.56], [4.02, 12.16, 8.47], [11.31, 12.92, 13.93], [8.84, 4.85, 9.55], [6.1, 1.08, 3.79], [6.33, 3.58, 0.12], [5.28, 5.37, 3.43], [0.98, 3.29, 6.3], [12.18, 0.83, 7.12], [1.19, 2.79, 9.93], [4.84, 12.95, 11.48], [2.99, 13.39, 3.1], [1.75, 14.52, 12.38], [12.89, 14.56, 10.49], [7.06, 7.93, 9.8], [1.23, 1.17, 1.41], [11.15, 6.15, 1.19], [1.64, 7.96, 4.33], [1.52, 5.86, 11.29], [5.38, 6.64, 12.92], [10.08, 3.37, 12.9], [9.57, 13.82, 8.5], [0.32, 6.3, 7.36], [7.53, 10.77, 4.57], [10.07, 9.73, 0.41], [7.52, 7.19, 1.56], [11.04, 8.16, 7.95], [2.12, 14.61, 7.65], [3.88, 8.13, 1.29], [8.41, 6.31, 5.84], [13.51, 13.72, 3.14], [0.26, 11.93, 6.53], [9.38, 0.8, 0.73], [8.47, 13.74, 12.42], [6.36, 1.87, 11.19], [4.39, 9.84, 2.73], [3.46, 9.5, 10.99], [13.22, 14.15, 14.44], [3.28, 3.36, 12.98], [9.27, 3.73, 3.13]], "Te": [[14.4, 10.03, 9.11], [1.03, 10.73, 0.63], [4.26, 4.45, 5.52], [5.6, 10.85, 10.16], [5.14, 8.26, 6.84], [9.43, 2.39, 9.06], [13.36, 9.58, 2.43], [11.63, 12.09, 3.65], [3.29, 1.69, 8.98], [2.03, 11.05, 3.19], [14.4, 6.59, 0.05], [13.82, 8.19, 4.7], [3.91, 10.96, 6.23], [6.06, 5.45, 7.54], [7.82, 2.1, 6.81], [9.72, 14.02, 4.7]]}}, "density": {"method": "The volume that VASP's r²SCAN+rVV10 gave after the learned potential's quench.", "known_error": "It was about 4% under the measured density in 32 chalcogenide glasses and films.", "g_per_cm3": 4.88}, "thermal_conductivity": {"method": "Calculated by the harmonic theory of Allen and Feldman, in r²SCAN+rVV10 without spin, by our plane-wave PAW DFT code. That relaxed the cell's atoms again at its volume, to 0.003 eV/Å, and found its force constants by perturbation theory, at 300 eV and Γ. They were interpolated to 4×4×4 wavevectors. The long-ranged forces of the Born charges are left out in this cell, where the filled and empty levels at that k-point, which may be a defect's, lie within 0.5 eV, and the levels there are smeared by 0.05 eV. A mode's diffusivity sums its couplings to the others by the heat flux, and we gave that sum's delta function a Gaussian's standard deviation of 0.34 meV, which is four spacings of the lower half of the modes. The modes have Bose–Einstein statistics, and the structure is frozen at every temperature. Anharmonicity, the long free paths of sound waves, any electrons' heat and a film's interfaces are left out.", "known_error": "It usually reads low, and it failed its check on changes. For about 35 chalcogenide glasses and films at room temperature, it gave a median of about 0.75 of the measured value, and 0.6 to 1.15 for eight in ten. Most bulk selenides read about 0.7, as did Ge₂Sb₂Te₅, the best-measured film, while one laboratory's films and two Te-rich glasses mostly read high. It followed the changes among bulk Ge–Ga–Se glasses, but among like tellurides it did worse than assuming none. Other temperatures are unchecked, and many such glasses soften or crystallise below 600 K.", "at_300_k_w_per_m_k": 0.135, "along_x_y_and_z_at_300_k_w_per_m_k": [0.142, 0.131, 0.131], "by_temperature_w_per_m_k": {"100 K": 0.125, "150 K": 0.131, "200 K": 0.133, "250 K": 0.134, "300 K": 0.135, "400 K": 0.135, "500 K": 0.136, "600 K": 0.136}}, "run_times": ["r²SCAN+rVV10 relaxation, perturbation theory and Allen–Feldman sums in our DFT code (102 atoms): 1,223 s on 16 vCPUs (AMD EPYC)."]}